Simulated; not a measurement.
{"series": "Ions by the loss of F from ClOₙF, in the gas", "what_changes": "the number of O ligands, n", "about": "These values are gathered from the members' own records, and the series may have further members that aren't given here. A pair of members is compared in the methods that have both. The methods disagree on it if two put it in opposite orders, each by more than any stated margin, and it's otherwise too close to tell if one is within that margin. Signs are counted likewise. A percentage is null where the mean size is within the margin. Agreement between methods doesn't show that they're right.", "quantities": [{"quantity": "the threshold at 0 K of dissociative attachment, with the electron on what is lost, in eV", "methods_and_checks": ["A threshold is the least energy that an electron has to bring for the parts at rest, with no barrier or resonance calculated, and a negative one means that the step gives out energy. Single points in PySCF, in a triple-zeta basis with diffuse functions (quadruple zeta for CCSD(T)), on ωB97X-D3(BJ) structures, with a shared spin–orbit shift and, unless the value is vertical, zero-point energy. A member may never have been made. Each ion has the lowest form that any start reached. Other isomers weren't searched for, and may lie lower. Thresholds of attachment aren't checked against measurements."], "members": [{"member": "e⁻ + ClF → Cl + F⁻", "ωB97M-V": -0.69, "PBE0-D3(BJ)": -0.68, "r²SCAN-D4": -0.69, "B2GP-PLYP-D3(BJ)": -0.93, "CCSD(T)": -0.81}, {"member": "e⁻ + ClOF → ClO + F⁻", "ωB97M-V": -1.8, "PBE0-D3(BJ)": -1.71, "r²SCAN-D4": -1.6, "B2GP-PLYP-D3(BJ)": -1.83, "CCSD(T)": -1.8}, {"member": "e⁻ + ClO2F → ClO2 + F⁻", "ωB97M-V": -1.21, "PBE0-D3(BJ)": -1.16, "r²SCAN-D4": -1.06, "B2GP-PLYP-D3(BJ)": -1.36, "CCSD(T)": -1.24}, {"member": "e⁻ + ClO3F → ClO3 + F⁻", "ωB97M-V": -0.59, "PBE0-D3(BJ)": -0.57, "r²SCAN-D4": -0.58, "B2GP-PLYP-D3(BJ)": -0.77, "CCSD(T)": -0.63}], "agreement": {"margin": 0.05, "all methods": {"on_each_member's_sign": {"agree": 4, "disagree": 0}, "on_each_pair's_order": {"agree": 6, "disagree": 0}}, "PBE0-D3(BJ) against ωB97M-V": {"on_each_member's_sign": {"agree": 4, "disagree": 0}, "on_each_pair's_order": {"agree": 6, "disagree": 0}, "mean_difference": 0.0425, "mean_absolute_difference_as_percent_of_the_mean_size": 4.0, "mean_absolute_difference_in_changes_between_members_as_percent_of_their_mean_size": 6.5}, "r²SCAN-D4 against ωB97M-V": {"on_each_member's_sign": {"agree": 4, "disagree": 0}, "on_each_pair's_order": {"agree": 6, "disagree": 0}, "mean_difference": 0.09, "mean_absolute_difference_as_percent_of_the_mean_size": 8.4, "mean_absolute_difference_in_changes_between_members_as_percent_of_their_mean_size": 17.8}, "B2GP-PLYP-D3(BJ) against ωB97M-V": {"on_each_member's_sign": {"agree": 4, "disagree": 0}, "on_each_pair's_order": {"agree": 6, "disagree": 0}, "mean_difference": -0.15, "mean_absolute_difference_as_percent_of_the_mean_size": 14.0, "mean_absolute_difference_in_changes_between_members_as_percent_of_their_mean_size": 15.9}, "CCSD(T) against ωB97M-V": {"on_each_member's_sign": {"agree": 4, "disagree": 0}, "on_each_pair's_order": {"agree": 6, "disagree": 0}, "mean_difference": -0.0475, "mean_absolute_difference_as_percent_of_the_mean_size": 4.4, "mean_absolute_difference_in_changes_between_members_as_percent_of_their_mean_size": 8.9}}}, {"quantity": "the threshold at 0 K of dissociative ionisation, in eV", "methods_and_checks": ["A threshold is the least energy that an electron has to bring for the parts at rest, with no barrier or resonance calculated, and a negative one means that the step gives out energy. Single points in PySCF, in a triple-zeta basis with diffuse functions (quadruple zeta for CCSD(T)), on ωB97X-D3(BJ) structures, with a shared spin–orbit shift and, unless the value is vertical, zero-point energy. A member may never have been made. Each ion has the lowest form that any start reached. Other isomers weren't searched for, and may lie lower. The check that follows covers only the members that are marked as within it. On 16 measured thresholds of dissociative ionisation (of halomethanes, three hydrides and three carbonyls), ωB97M-V is off by a mean of 0.25 eV (2.1%), which passes the limit of 3% that was set beforehand, as do its trends."], "members": [{"member": "e⁻ + ClF → Cl⁺ + F + 2 e⁻", "ωB97M-V": 15.63, "PBE0-D3(BJ)": 15.52, "r²SCAN-D4": 15.62, "B2GP-PLYP-D3(BJ)": 15.31, "CCSD(T)": 15.43}, {"member": "e⁻ + ClOF → ClO⁺ + F + 2 e⁻", "ωB97M-V": 12.35, "PBE0-D3(BJ)": 12.3, "r²SCAN-D4": 12.36, "B2GP-PLYP-D3(BJ)": 12.25, "CCSD(T)": 12.34}, {"member": "e⁻ + ClO2F → ClO2⁺ + F + 2 e⁻", "ωB97M-V": 12.67, "PBE0-D3(BJ)": 12.74, "r²SCAN-D4": 12.82, "B2GP-PLYP-D3(BJ)": 12.42, "CCSD(T)": 12.45}, {"member": "e⁻ + ClO3F → ClO3⁺ + F + 2 e⁻", "ωB97M-V": 13.79, "PBE0-D3(BJ)": 13.75, "r²SCAN-D4": 13.7, "B2GP-PLYP-D3(BJ)": 13.52, "CCSD(T)": 13.62}], "agreement": {"margin": 0.05, "all methods": {"on_each_member's_sign": {"agree": 4, "disagree": 0}, "on_each_pair's_order": {"agree": 6, "disagree": 0}}, "PBE0-D3(BJ) against ωB97M-V": {"on_each_member's_sign": {"agree": 4, "disagree": 0}, "on_each_pair's_order": {"agree": 6, "disagree": 0}, "mean_difference": -0.0325, "mean_absolute_difference_as_percent_of_the_mean_size": 0.5, "mean_absolute_difference_in_changes_between_members_as_percent_of_their_mean_size": 5.0}, "r²SCAN-D4 against ωB97M-V": {"on_each_member's_sign": {"agree": 4, "disagree": 0}, "on_each_pair's_order": {"agree": 6, "disagree": 0}, "mean_difference": 0.015, "mean_absolute_difference_as_percent_of_the_mean_size": 0.5, "mean_absolute_difference_in_changes_between_members_as_percent_of_their_mean_size": 6.8}, "B2GP-PLYP-D3(BJ) against ωB97M-V": {"on_each_member's_sign": {"agree": 4, "disagree": 0}, "on_each_pair's_order": {"agree": 6, "disagree": 0}, "mean_difference": -0.235, "mean_absolute_difference_as_percent_of_the_mean_size": 1.7, "mean_absolute_difference_in_changes_between_members_as_percent_of_their_mean_size": 6.2}, "CCSD(T) against ωB97M-V": {"on_each_member's_sign": {"agree": 4, "disagree": 0}, "on_each_pair's_order": {"agree": 6, "disagree": 0}, "mean_difference": -0.15, "mean_absolute_difference_as_percent_of_the_mean_size": 1.1, "mean_absolute_difference_in_changes_between_members_as_percent_of_their_mean_size": 6.0}}}, {"quantity": "the threshold at 0 K of dissociative attachment, with the electron on what remains, in eV", "methods_and_checks": ["A threshold is the least energy that an electron has to bring for the parts at rest, with no barrier or resonance calculated, and a negative one means that the step gives out energy. Single points in PySCF, in a triple-zeta basis with diffuse functions (quadruple zeta for CCSD(T)), on ωB97X-D3(BJ) structures, with a shared spin–orbit shift and, unless the value is vertical, zero-point energy. A member may never have been made. Each ion has the lowest form that any start reached. Other isomers weren't searched for, and may lie lower. Thresholds of attachment aren't checked against measurements."], "members": [{"member": "e⁻ + ClF → Cl⁻ + F", "ωB97M-V": -0.94, "PBE0-D3(BJ)": -0.98, "r²SCAN-D4": -0.98, "B2GP-PLYP-D3(BJ)": -1.08, "CCSD(T)": -0.99}, {"member": "e⁻ + ClOF → ClO⁻ + F", "ωB97M-V": -0.66, "PBE0-D3(BJ)": -0.56, "r²SCAN-D4": -0.37, "B2GP-PLYP-D3(BJ)": -0.73, "CCSD(T)": -0.72}, {"member": "e⁻ + ClO2F → ClO2⁻ + F", "ωB97M-V": 0.01, "PBE0-D3(BJ)": 0.12, "r²SCAN-D4": 0.39, "B2GP-PLYP-D3(BJ)": -0.03, "CCSD(T)": -0.03}, {"member": "e⁻ + ClO3F → ClO3⁻ + F", "ωB97M-V": -1.37, "PBE0-D3(BJ)": -1.24, "r²SCAN-D4": -1.05, "B2GP-PLYP-D3(BJ)": -1.47, "CCSD(T)": -1.41}], "agreement": {"margin": 0.05, "all methods": {"on_each_member's_sign": {"agree": 3, "disagree": 0, "too_close_to_tell": 1}, "on_each_pair's_order": {"agree": 6, "disagree": 0}}, "PBE0-D3(BJ) against ωB97M-V": {"on_each_member's_sign": {"agree": 3, "disagree": 0, "too_close_to_tell": 1}, "on_each_pair's_order": {"agree": 6, "disagree": 0}, "mean_difference": 0.075, "mean_absolute_difference_as_percent_of_the_mean_size": 12.8, "mean_absolute_difference_in_changes_between_members_as_percent_of_their_mean_size": 11.8}, "r²SCAN-D4 against ωB97M-V": {"on_each_member's_sign": {"agree": 3, "disagree": 0, "too_close_to_tell": 1}, "on_each_pair's_order": {"agree": 6, "disagree": 0}, "mean_difference": 0.238, "mean_absolute_difference_as_percent_of_the_mean_size": 34.6, "mean_absolute_difference_in_changes_between_members_as_percent_of_their_mean_size": 29.2}, "B2GP-PLYP-D3(BJ) against ωB97M-V": {"on_each_member's_sign": {"agree": 3, "disagree": 0, "too_close_to_tell": 1}, "on_each_pair's_order": {"agree": 6, "disagree": 0}, "mean_difference": -0.0875, "mean_absolute_difference_as_percent_of_the_mean_size": 11.7, "mean_absolute_difference_in_changes_between_members_as_percent_of_their_mean_size": 7.5}, "CCSD(T) against ωB97M-V": {"on_each_member's_sign": {"agree": 3, "disagree": 0, "too_close_to_tell": 1}, "on_each_pair's_order": {"agree": 6, "disagree": 0}, "mean_difference": -0.0475, "mean_absolute_difference_as_percent_of_the_mean_size": 6.4, "mean_absolute_difference_in_changes_between_members_as_percent_of_their_mean_size": 1.6}}}]}